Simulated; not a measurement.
{"property": "core-level binding energies and their shifts (XPS)", "surface": "fluorinated bixbyite In₂O₃(111), with 3.4 bridging F per nm²", "species": "HCl (hydrogen chloride), after a reaction on the surface. It is split into Cl (bonded to the surface's In) and H (bonded to the surface's O). Within the adsorbate 1 Cl–H bond opened.", "structure_from": "r²SCAN+rVV10 in our DFT code relaxed it, after a search with a learned potential. That search was for the whole adsorbate and met this product on the way, so other products may lie lower, and the barrier to it wasn't calculated. In that functional it lies at -1.78 eV from the clean slab and the free adsorbate.", "series": ["Core levels of the products of the adsorption of the hydrides of Si, P, S and Cl on fluorinated bixbyite In₂O₃(111), with 3.4 bridging F per nm², changing the element", "Core levels of the products of the adsorption of the hydrogen halides on fluorinated bixbyite In₂O₃(111), with 3.4 bridging F per nm², changing the halogen", "Core levels of the products of the adsorption of chlorinating gases on fluorinated bixbyite In₂O₃(111), with 3.4 bridging F per nm², changing the gas", "Core levels of the products of the adsorption of HCl on fluorinated crystalline oxides, changing the oxide", "Core levels of the products of the adsorption of HCl on bixbyite In₂O₃(111), changing how the surface is ended"], "slab": "The slab was cut from the bulk crystal, with 3 trilayers, of which the lowest is held. Some of the top layer's O were each exchanged for two F, at places that were sought with the learned potential PET-MAD and ranked in r²SCAN+rVV10. Its back has the same ending, which is held too. Here its cell has 12 F, 66 O, 48 In, Cl and H in all, on 1.78 nm², which makes 0.56 of the added species per nm².", "definition": "A binding energy is the energy that takes one electron out of that atom's core shell, with the other electrons relaxed and the nuclei held, as in the main line of an X-ray photoelectron spectrum (XPS). It counts from the clean face's vacuum level, with the substrate's own lines held where they are on the clean face, as spectra are aligned in practice. A measured spectrum counts from the sample's Fermi level, and so lies several eV lower, so it's the distances between the lines here, the substrate's included, that compare with one. A shift is this line less the other, so that a positive one is a higher binding energy. Its initial-state part is the change in the depth of the shell's Kohn–Sham level without a hole, and its final-state part is the rest, which is negative where the hole is better screened. Satellites, multiplets and vibrations are left out.", "method": "Plane-wave PAW DFT in VASP 6.6.1, in r²SCAN, HSE06 and PBEsol, all on that one structure, with a cutoff of 450 eV, real-space projectors, Gaussian smearing of 0.05 eV, the Γ point, and the Coulomb kernel cut off across the vacuum. The PAW files are F, O, In_d, Cl_GW and H. Each energy is the difference of two self-consistent total energies, with and without the hole (ΔSCF). The hole is spherical and has no spin, and the rest of the core is frozen. The runs have no spin. The electron leaves the slab. Our own classical correction turns the thin slab, with a hole in every cell, into a thick solid with one hole. It treats the hole as a charge in a layered dielectric (after Komsa and Pasquarello, Phys. Rev. Lett. 110, 095505, 2013), whose permittivity is the slab's own answer to a field in r²SCAN. With a hole the bands' fillings are held, with few or no empty bands, so VASP's warnings of too few bands and of their order are expected. The energy is minimised until a step gains under 3 meV, or for at most 16 steps (twice, if those still gain over 30), in PBEsol from the ground state's orbitals, and then in each other functional from the last one's. That aims at the state which grows out of the ground state, though where the hole pulls an empty level down, electrons can drift into it. Charges are Bader's, from critic2, and count the hole's own. They're only a rough guide to a shift, since a hole makes its atom's basin swell, and the border between two atoms of one element moves easily. So a species' gain of Bader electrons overstates what the hole draws from the slab, most of all where its atom is bonded to the surface. A bond here is a distance within about 0.4 Å of the sum of two covalent radii.", "scale": "The calculation gives only differences, so each functional is made to match one measured line of each element, which no shift depends on: Cl 2p3/2 at 207.39 eV in HCl gas (as given by Beach, 1985); In 3d5/2 at 443.9 eV from the Fermi level in indium (as given by the X-Ray Data Booklet), with HSE06 made to match r²SCAN on InMe3 gas instead; O 1s at 539.9 eV in H2O gas (as given by Ozaki et al., 2016). ", "known_errors": "Our lab check was on OH, water and small molecules on oxides, half of them on TiO₂. r²SCAN missed 14 measured shifts between two lines of one element in one sample by 0.30 eV on average, or 11% of their mean size (HSE06 by 0.31 eV and PBEsol by 0.29 eV), and by 1.1 at most, and had the right sign in 14 of the 14 of 0.2 eV or more. It missed 4 distances between lines of unlike elements by 0.34 eV on average, or 0.16% (HSE06 by 0.26 eV and PBEsol by 0.53 eV), and by 0.5 at most. That met our own marks. It had no case like this one, with such a species on this sort of substrate, so these values' errors may be larger. The scale of In is set in a metallic crystal, and carries over to other materials less well. On such scales r²SCAN's binding energies of gases were off from measurements by -0.1 to +0.1 eV for Sn, -1.2 to -0.3 eV for Ti, -1.1 to -0.3 eV for Cr, +0.3 to +0.4 eV for Fe and +0.2 to +0.9 eV for Co (at most 0.3%), and no other element was tested. A distance between such a line and another element's has that error too, and shifts between like compounds should be surer. On the molecules by which we chose the PAW files, r²SCAN's shifts differed on average from those of all-electron PySCF, whose whole core relaxes, by 0.09 eV for Cl (3%; 7 molecules; 0.03 eV in the final-state part alone), 0.04 eV for In (2%; 3 molecules; 0.08 eV in the final-state part alone) and 0.03 eV for O (2%; 8 molecules; 0.05 eV in the final-state part alone). In tests on a few insulators and semiconductors, a line moved by 0.03 eV on average and 0.16 at most with the holes twice as far apart, at the same coverage (21 holes, in PBEsol); by 0.03 eV on average and 0.10 at most with a thicker slab (9 holes, in PBEsol); by 0.01 eV on average and 0.08 at most with a finer k-mesh (15 holes, in PBEsol); by 0.03 eV on average and 0.13 at most with a cutoff of 600 eV and exact projectors (9 holes, in r²SCAN). Between our thin slabs of one compound, the distance of the substrate's own lines from each other varies by up to about 0.4 eV (0.7 in SrTiO₃). No shift of a surface species from a free molecule was checked against measurements, and such a one also has the error of the face's vacuum level. The lines are for this coverage, and include the field of the species in the other cells. In three PBEsol tests outside metals, a quarter of the coverage moved a line by 0.14 to 0.37 eV, or 14 to 27% of the species' change to the vacuum level. A line also depends on its structure: bonds 0.02 Å shorter moved one molecule's Hf 4f by 0.22 eV.", "substrate": {"about": "Its own lines are of a hole on one atom near the clean slab's middle, which is only 4 Å under its outermost atoms, moved by their initial-state shifts to the mean of that element's atoms there.", "binding_energy_eV": {"In 3d5/2": {"r²SCAN": 449.79, "HSE06": 449.83, "PBEsol": 449.72}, "O 1s": {"r²SCAN": 535.39, "HSE06": 535.37, "PBEsol": 535.58}}, "standard_deviation_of_those_atoms'_levels_in_r²SCAN_eV": {"In": 0.29, "O": 0.25}, "electronic_permittivity_in_the_slab's_middle_in_r²SCAN": 4.3, "change_of_the_vacuum_level_from_the_clean_face's_in_r²SCAN_eV": -0.03}, "lines": [{"line": "Cl 2p3/2", "atom": "Cl1", "which_is": "Cl, bonded to In of the surface", "atoms_like_it_with_itself": 1, "bond_lengths_ang": {"surface In": [2.63]}, "height_over_the_clean_face's_outermost_heavy_atom_ang": 0.3, "binding_energy_eV": {"r²SCAN": 203.92, "HSE06": 203.92, "PBEsol": 203.94}, "shifts": [{"from": "free HCl's Cl bonded to H", "eV": {"r²SCAN": -3.47, "HSE06": -3.47, "PBEsol": -3.45}, "initial-state_part_in_r²SCAN_eV": -0.45, "final-state_part_in_r²SCAN_eV": -3.02}], "in_r²SCAN": {"bader_charge_without_and_with_the_hole_e": [-0.66, 0.03], "species'_gain_of_bader_electrons_with_the_hole": 0.32, "correction_for_the_hole's_images_already_included_eV": 1.77}}, {"line": "In 3d5/2", "atom": "In2", "which_is": "surface In bonded to 5 O, and to Cl of the species", "atoms_like_it_with_itself": 1, "bond_lengths_ang": {"O": [2.07, 2.21, 2.24, 2.27, 2.28], "species Cl": [2.63]}, "height_over_the_clean_face's_outermost_heavy_atom_ang": -1.6, "binding_energy_eV": {"r²SCAN": 450.72, "HSE06": 450.78, "PBEsol": 450.58}, "shifts": [{"from": "the substrate's own line", "eV": {"r²SCAN": 0.93, "HSE06": 0.95, "PBEsol": 0.86}, "initial-state_part_in_r²SCAN_eV": 0.87, "final-state_part_in_r²SCAN_eV": 0.06}], "in_r²SCAN": {"bader_charge_without_and_with_the_hole_e": [1.91, 2.31], "correction_for_the_hole's_images_already_included_eV": 1.64}}, {"line": "O 1s", "atom": "O3", "which_is": "surface O bonded to H and 3 In", "atoms_like_it_with_itself": 1, "bond_lengths_ang": {"H": [0.97], "In": [2.28, 2.29, 2.3]}, "height_over_the_clean_face's_outermost_heavy_atom_ang": -0.7, "binding_energy_eV": {"r²SCAN": 538.18, "HSE06": 538.17, "PBEsol": 538.13}, "shifts": [{"from": "the substrate's own line", "eV": {"r²SCAN": 2.79, "HSE06": 2.8, "PBEsol": 2.55}, "initial-state_part_in_r²SCAN_eV": 1.8, "final-state_part_in_r²SCAN_eV": 0.99}], "in_r²SCAN": {"bader_charge_without_and_with_the_hole_e": [-1.31, -0.85], "correction_for_the_hole's_images_already_included_eV": 1.7}}], "agreement_of_the_functionals": {"shifts_whose_sign_they_agree_on": 3, "shifts_whose_sign_they_disagree_on": 0, "their_mean_span": "0.12 eV, or 5% of the shifts' mean size"}, "clean_face's_top_atoms'_binding_energies_in_r²SCAN_eV": ["In bonded to 4 O and 2 F, 1.2 Å deep: 450.34", "O bonded to 3 In, 0.6 Å deep: 535.25", "In bonded to 5 O and F, 1.3 Å deep: 450.08", "In bonded to 3 O and 3 F, 1.5 Å deep: 450.74", "In bonded to 5 O, 1.2 Å deep: 449.95", "O bonded to 4 In, 2.2 Å deep: 535.10", "O bonded to 4 In, 1.8 Å deep: 535.58", "In bonded to 5 O, 1.5 Å deep: 450.27"], "structure": {"about": "In Å, with z along the outward normal. The atoms with lines are numbered, and the rest of the species and the slab's nearest atoms follow.", "cell_ang": [[14.324, 0.0, 0.0], [-7.162, 12.405, 0.0], [0.0, 0.0, 19.0]], "atoms": ["Cl1 0.00 0.00 0.00", "In2 -0.20 -1.82 -1.88", "O3 -1.98 -2.95 -1.00", "H -1.99 -3.03 -0.04", "O 1.70 -1.12 -2.28", "O -1.92 -0.47 -2.24", "O -0.22 -1.77 -4.12", "O 0.27 -3.99 -2.33", "In -3.70 -1.60 -1.69", "In -1.57 -5.04 -1.89", "In -1.59 1.59 -1.88", "In 2.15 1.01 -1.91", "O -3.31 -5.73 -0.96", "O 0.51 2.24 -2.21", "O -3.43 -2.13 -3.81", "F 2.27 -3.29 -0.31", "O -5.27 -2.95 -1.09", "In -1.99 -0.64 -4.48", "In 0.08 -3.85 -4.61", "In 1.91 -1.11 -4.48", "O -1.84 -4.62 -3.99"]}, "run_times": ["the ground state of a slab in VASP, in PBEsol and then r²SCAN and then HSE06, with its answer to a field (128 atoms): 4,597 s on 16 vCPUs (AMD EPYC).", "a core hole of a slab in VASP, in PBEsol and then r²SCAN and then HSE06, 3 runs (128 atoms): 1,655 to 2,663 s each on 16 vCPUs (AMD EPYC, Intel Xeon)."]}